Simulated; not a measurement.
{"formula": "Mn2Pd8S", "space_group": "P4/mmm", "property": "magnetic moments under pressure", "method": {"name": "r²SCAN, from cells of slightly less and more volume with the shape and atoms relaxed, at 0 K", "program": "dft", "known_error": "In our tests of r²SCAN on three strongly magnetic metals, the net moment's fall with pressure was within 12% of the measured one in two of them, but three times too small in YFe₂, and in 29 crystals whose d ln m/d ln V was 1 or more, another meta-GGA found no magnetic order in half, and typically differed by a factor of two in the rest."}, "notes": ["The remaining notes are on the crystal's structure and ground state.", "r²SCAN can give a metal moments that are too large, or that the real one lacks, and can choose the wrong order."], "structure": {"cell": {"a": 3.922, "c": 10.745}, "sites": [["Mn", "2g", 0, 0, 0.3227], ["Pd", "2e", 0, 0.5, 0.5], ["Pd", "2h", 0.5, 0.5, 0.318], ["Pd", "4i", 0, 0.5, 0.1362], ["S", "1c", 0.5, 0.5, 0]], "relaxed_in": "r²SCAN", "starting_structure": "a guess, made by putting other elements into another crystal's structure, and relaxing or resizing it with learned potentials"}, "values": {"log_moment_slope_with_log_volume": 0.17, "hydrostatic_bulk_modulus_GPa": 159}, "ground_state": {"method": "r²SCAN", "program": "dft", "energy_above_hull_meV_per_atom": 1, "magnetic_order": "ferromagnetic"}, "notes_on_the_results": {"notes": ["With 2% less and more volume (steps of 0.02 in ln V), and the shape and atoms relaxed, in the same magnetic order, the pressure changes by +3.35 and −3.02 GPa, which is a bulk modulus of 159 GPa. Each 1% of volume changes a by 0.32% and c by 0.35%.", "The integral of the spin density's size, which is 0.90 μB per atom, changes by −0.35% when squeezed and by +0.35% when stretched, so d ln m/d ln V is 0.17. The net moment changes by −0.031 and +0.031 μB per formula unit."]}, "run_times": {"this_property": ["r²SCAN relaxation in a fixed cell, 5 runs (11 atoms, 588 k-points, spin-polarised): from 18 s to 28 s (both of those: 3 steps) on 16 vCPUs (AMD EPYC), summing to 2.0 min."]}}